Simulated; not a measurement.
{"formula": "Cr2(SO4)3", "space_group": "R-3", "property": "band gap", "method": {"name": "HSE06, without phonons or spin–orbit coupling", "program": "dft", "known_error": "In our tests on 44 magnetic insulators of 3d metals, HSE06 missed the measured gap, mostly an edge of absorption, by 0.7 eV on average, and was usually too wide."}, "notes": ["HSE06's band edges were sought on its k-mesh, at points where the ground state's bands lie at or near their edges, and where its own levels pointed to a narrower gap. So a place that symmetry doesn't fix is usually taken from those bands, and is only rough.", "Excitations within a partly filled d shell can absorb light far below this gap.", "Coordinates of k are in the reciprocal axes of the conventional cell.", "The remaining notes are on the crystal's structure and ground state.", "r²SCAN+U can choose the wrong magnetic order, or give one to a crystal that really has none."], "values": {"band_gap_eV": 4.8, "gap_type": "indirect", "valence_top_at": "zone-boundary point k = (0.5, 0, 0.5)", "conduction_bottom_at": "zone-boundary point k = (0, 0.5, 1)", "least_direct_gap_eV": 4.87, "least_direct_gap_at": "near k = (0.02, 0.28, 0.45)", "sizes_of_the_largest_moments_within_atomic_spheres_μB": {"Cr": 2.45}}, "structure": {"cell": {"a": 8.139, "c": 22.098}, "sites": [["Cr", "6c", 0, 0, 0.1439], ["Cr", "6c", 0, 0, 0.3484], ["S", "18f", 0.0023, 0.2907, 0.7493], ["O", "18f", 0.0086, 0.8022, 0.1926], ["O", "18f", 0.0373, 0.2071, 0.0889], ["O", "18f", 0.0865, 0.2268, 0.7018], ["O", "18f", 0.0869, 0.2293, 0.4]], "relaxed_in": "r²SCAN+U (U = 1 eV on Cr)", "starting_structure": "a measured one from the Crystallography Open Database"}, "ground_state": {"method": "r²SCAN+U", "program": "dft", "energy_above_hull_meV_per_atom": 0, "band_gap_eV": 3.24, "magnetic_order": "antiferromagnetic"}, "run_times": {"this_property": ["HSE06 single point with band energies (34 atoms, 16 k-points, bands at 2 k-points, spin-polarised): 79 s on 16 vCPUs (AMD EPYC)."]}}